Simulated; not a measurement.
{"formula": "HfTi2Sn", "space_group": "P4/mmm", "property": "relaxed structure and formation energy", "method": {"name": "r²SCAN", "program": "dft", "known_error": "On alloys and other crystals with few anions or none in our tests, it missed measured formation enthalpies by 0.05 eV per atom and volumes by 1.5% on average. Its competing phases and elements may have used any of our builds. Put on one zero, their energies agreed within 0.13 meV per atom in nine of ten, but about one magnetic run in fifty ended in another state."}, "notes": ["A learned potential took the relaxation's first steps, and DFT finished it. No distortion of lower symmetry was looked for, except any that an order of spins or orbitals brings, so the crystal may be unstable against one.", "The values with spin–orbit coupling rest on a further run, with no atom moved and the spins started along c. All the others leave it out.", "The hull is built from a list of measured and predicted phases of these elements, in the same method. Most of those were relaxed by a learned potential and then loosely by DFT, which in a few left the potential's cell as it was.", "In our tests the cohesive energies of 22 transition metals missed by 0.4 eV per atom on average, and a compound carries its elements' errors in proportion.", "The states at the Fermi level are averaged over about 0.1 eV.", "The formation energy is relative to hcp Hf, ω-Ti (lower in r²SCAN than its usual form) and grey Sn.", "r²SCAN puts grey tin, the reference for Sn, about 0.1 eV per atom too far below white tin, the metal (against the real difference in Mehl et al., arXiv:2010.07168). So a metal's formation energy can be about 0.1 eV too high for each Sn atom, as our fit to measured intermetallics also finds, with a wide scatter. That changes its energy above the hull only where elemental Sn is a competing phase.", "r²SCAN can give a metal moments that are too large, or that the real one lacks, and can choose the wrong order."], "structure": {"cell": {"a": 4.427, "c": 3.928}, "sites": [["Hf", "1a", 0, 0, 0], ["Ti", "2e", 0, 0.5, 0.5], ["Sn", "1c", 0.5, 0.5, 0]], "relaxed_in": "r²SCAN", "before_relaxation": {"source": "a calculated one from the Alexandria database", "space_group": "P4/mmm", "cell": {"a": 4.356, "c": 4.041}, "sites": [["Hf", "1a", 0, 0, 0], ["Ti", "2e", 0, 0.5, 0.5], ["Sn", "1c", 0.5, 0.5, 0]]}}, "values": {"formation_energy_eV_per_atom": -0.293, "energy_above_hull_meV_per_atom": 41, "cohesive_energy_eV_per_atom": 5.04, "band_gap_eV": 0.0, "states_at_fermi_level_per_eV_per_atom": 0.96, "unenhanced_sommerfeld_coefficient_mJ_per_K2_per_mol_of_atoms": 2.27, "density_g_per_cm3": 8.48, "volume_Å3_per_atom": 19.24, "magnetic_order": "antiferromagnetic", "kind_of_order_is_decided_in_this_method": true, "net_moment_μB_per_formula_unit": 0.0, "formation_energy_with_spin_orbit_eV_per_atom": -0.294, "band_gap_with_spin_orbit_eV": 0.0, "states_at_fermi_level_with_spin_orbit_per_eV_per_atom": 0.94, "dimensions_of_bonding": 3, "is_polar": false, "nearest_neighbours_Å": {"Hf–Ti": 2.96, "Ti–Sn": 2.96}, "neighbours": {"Hf": "8 Ti at 2.96 Å and 4 Sn at 3.13 Å [cuboctahedron]", "Ti": "4 Hf at 2.96 Å, 4 Sn at 2.96 Å and 4 Ti at 3.13 Å [cuboctahedron]", "Sn": "8 Ti at 2.96 Å and 4 Hf at 3.13 Å [cuboctahedron]"}, "shortest_distances_of_other_pairs_Å": {"Hf–Hf": 3.93, "Sn–Sn": 3.93}, "lowest_mixture_of_other_formulas": [{"formula": "Ti3Sn", "space_group": "Pm-3n", "share_of_atoms": 0.571, "formation_energy_eV_per_atom": -0.344, "structure_is_by_analogy": true}, {"formula": "Hf3Ti2Sn3", "space_group": "P6_3/mcm", "share_of_atoms": 0.286, "formation_energy_eV_per_atom": -0.482, "structure_is_by_analogy": true}, {"formula": "Hf", "share_of_atoms": 0.143}], "energy_above_that_mixture_meV_per_atom": 41}, "notes_on_the_results": {"notes": ["Another structure of this formula, one from Alexandria in space group Cmcm, lies 30 meV per atom below the crystal. That structure has a formation energy of −0.323 eV per atom and 19.8 Å³ per atom, and is listed with 8 atoms in its primitive cell. On its own mesh of k-points, that structure's gap is zero in r²SCAN."]}, "run_times": {"relaxation_and_ground_state": ["The learned potential PET-MAD, first guess at the structure, which DFT may not use (4 atoms): 15 s on 4 vCPUs (AMD EPYC).", "r²SCAN single point, 18 runs: from 8 s (4 atoms, 588 k-points, light settings) to 48 s (8 atoms, 576 k-points, spin-polarised) on 4 vCPUs (Intel Xeon), summing to 6.4 min.", "r²SCAN single point, 2 runs (8 atoms, 300 k-points, spin-polarised, light settings): 14 to 15 s each on 16 vCPUs (Intel Xeon).", "r²SCAN relaxation, 3 runs (4 atoms, 490 k-points): from 14 s (5 steps) to 29 s (spin-polarised, 8 steps) on 4 vCPUs (Intel Xeon), summing to 68 s.", "r²SCAN relaxation, 2 runs: 16 s (4 atoms, 2,662 k-points, 5 steps) and 23 s (8 atoms, 294 k-points, spin-polarised, 6 steps) on 16 vCPUs (Intel Xeon).", "r²SCAN single point with band energies (8 atoms, 576 k-points, bands at 160 k-points, spin-polarised): 29 s on 16 vCPUs (Intel Xeon).", "r²SCAN single point with density of states (8 atoms, 128 k-points, 1,024-point k-mesh for the density of states, spin-polarised): 7 s on 16 vCPUs (AMD EPYC).", "r²SCAN+SOC single point with density of states (8 atoms, 128 k-points, 1,024-point k-mesh for the density of states): 54 s on 16 vCPUs (Intel Xeon).", "Together these used 73 vCPU-minutes."]}}